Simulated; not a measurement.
{"formula": "Y2Fe2Si2C", "space_group": "C2/m", "property": "plasma frequency and Fermi velocity", "method": {"name": "r²SCAN", "program": "The DFT code and BoltzTraP2 26.3.1", "known_error": "In our tests on 28 metals, its plasma frequencies missed the measured ones by 13% in the median and were mostly too high, most of all in the magnets Fe and FeSn, at 1.7 and 2.6 times the measured."}, "notes": ["BoltzTraP2 interpolated the bands from 1284 irreducible k-points. The sums over the Fermi surface are at 300 K, without spin–orbit coupling, averaged over magnetic domains. The plasma frequency is Drude's, unscreened. All electrons are taken to have one mean free path λ, which isn't calculated. Correlations that make electrons heavier are left out.", "These are the figures of the magnetic order that is given, and can change much with that order.", "The remaining notes are on the crystal's structure and ground state.", "r²SCAN can give a metal moments that are too large, or that the real one lacks, and can choose the wrong order."], "caution": "Some of these results are doubtful; see the notes after them.", "values": {"plasma_frequency_eV": 1.43, "rms_fermi_velocity_1e5_m_per_s": 2.02, "resistivity_times_mean_free_path_1e-16_ohm_m2": 52.9, "lowest_plasma_frequency_eV": 1.14, "highest_plasma_frequency_eV": 1.59, "resistivity_times_mean_free_path_along_best_axis_1e-16_ohm_m2": 42.0, "resistivity_times_mean_free_path_along_worst_axis_1e-16_ohm_m2": 80.2}, "structure": {"cell": {"a": 10.712, "b": 3.938, "c": 6.811, "beta": 130.12}, "sites": [["Y", "4i", 0.4413, 0, 0.7069], ["Fe", "4i", 0.2007, 0, 0.0979], ["Si", "4i", 0.1595, 0, 0.7143], ["C", "2a", 0, 0, 0]], "relaxed_in": "r²SCAN", "starting_structure": "a calculated one from the Materials Project"}, "ground_state": {"method": "r²SCAN", "program": "dft", "energy_above_hull_meV_per_atom": 0, "magnetic_order": "antiferromagnetic"}, "notes_on_the_results": {"notes": ["The plasma frequency is 1.59 eV at 3° from the normal to the bc plane, 1.52 along b and 1.14 at 3° from c, with a root mean square of 1.43.", "The resistivity times λ is 42.0 × 10⁻¹⁶ Ω m² at 2° from the normal to the bc plane, 48.9 along b and 80.2 at 2° from c, with a harmonic mean of 52.9.", "These figures aren't quite converged: between the two densest k-meshes that were used, the lowest, the middle and the highest plasma frequency differ by 0.03, 0.03 and 0.11 eV, and their root mean square by 4%.", "The remaining notes are on the crystal's structure and ground state.", "In its magnetic order, a distortion shifts atoms by up to 0.02 Å, which is averaged out in the structure that is given."]}, "run_times": {"this_property": ["r²SCAN single point with band energies, 6 runs (14 atoms, 432 k-points, spin-polarised): from 50 s to 1.9 min (both of those: bands at 320 k-points) on 16 vCPUs, summing to 9.3 min.", "BoltzTraP2, band interpolation and Boltzmann transport, 3 runs (14 atoms, 12 bands): from 3 s (162 irreducible k-points) to 7 s (1,284 irreducible k-points) on 4 vCPUs (Intel Xeon), summing to 13 s.", "Together these used 2.5 vCPU-hours."]}}